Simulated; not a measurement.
{"formula": "Co6Ge5", "space_group": "C2/m", "property": "orbital make-up of the electronic states", "method": {"name": "r²SCAN, with Löwdin's projections of the states", "program": "our DFT code", "known_error": "In our tests on 61 crystals, our DFT code and VASP agreed within 0.05 eV on a centre and 1 point on a share nine times in ten, but another choice of orbitals often changes a share by 10 to 60% of itself, and typically moves a centre by 0.1 eV, or by 0.3 for an early metal's d and 0.7 for a metal's p."}, "notes": ["Our DFT code projects the states on free atoms' orbitals, made orthogonal by Löwdin's method, and our own script averages over energy, so counts and shares are approximate.", "A shell's centre is the mean energy of the middle 80% of its filled states, over all its element's atoms, and its marks are the means around their 10% and 90% points. Its count includes its share of the bonds, so a formally empty shell has one too.", "Energies are from the Fermi level, and states are counted down to −12 eV, or −17 for Ge 4s and Ge 4p. A shell may have gaps between its marks, so its centre is a mean and needn't be a level. Weight in a distant band can pull a mark far out, and the centre too.", "Densities of states are of both spins, and are converged to about 5%, except beside narrow peaks and in dips. Those at the Fermi level are averaged over about 0.1 eV, so beside a steep edge they take in its tail.", "The rest of the states lies in shells that aren't named, such as most elements' outer s, or in no orbital, as between the atoms. Most metals' empty p shells aren't projected on, so their neighbours' counts and shares take in part of that weight.", "The remaining notes are on the crystal's structure and ground state.", "r²SCAN puts the magnetic metals Cr, Fe and Co too low in energy beside many of their compounds, so one that has been made can seem unstable, most of all where that element is among its competing phases.", "r²SCAN can give a metal moments that are too large, or that the real one lacks, and can choose the wrong order."], "caution": "The crystal's structure or ground state is in some doubt; see the notes after the results.", "values": {"filled_shells": {"Co 3d": {"electrons_per_atom": 8.0, "centre_eV": -2.12, "lower_mark_eV": -4.4, "upper_mark_eV": -0.6}, "Ge 4s": {"electrons_per_atom": 1.4, "centre_eV": -9.5, "lower_mark_eV": -12.2, "upper_mark_eV": -4.5}, "Ge 4p": {"electrons_per_atom": 2.9, "centre_eV": -4.5, "lower_mark_eV": -8.7, "upper_mark_eV": -1.6}}, "states_at_the_fermi_level_per_eV_per_atom": 0.43, "mean_states_per_eV_per_atom_in_ranges_from_the_fermi_level": {"−1.5 to 0 eV": 1.16, "−0.3 to 0 eV": 0.5, "0 to 0.3 eV": 0.4, "0 to 1.5 eV": 0.52}, "shares_at_the_fermi_level_percent": {"Co 3d": 78, "Ge 4p": 16, "Ge 4s": 2, "the rest": 4}, "states_at_the_fermi_level_per_eV_per_atom_of_its_element": {"Co 3d": 0.62, "Ge 4s": 0.02, "Ge 4p": 0.16}}, "structure": {"cell": {"a": 9.895, "b": 7.57, "c": 7.645, "beta": 109.32}, "sites": [["Co", "4e", 0.25, 0.25, 0], ["Co", "4g", 0, 0.2456, 0], ["Co", "4i", 0.1155, 0, 0.5016], ["Co", "4i", 0.4291, 0, 0.2245], ["Co", "8j", 0.2064, 0.2501, 0.3247], ["Ge", "4i", 0.1542, 0, 0.1118], ["Ge", "4i", 0.3484, 0, 0.8822], ["Ge", "4i", 0.3552, 0, 0.4997], ["Ge", "8j", 0.053, 0.1977, 0.7184]], "relaxed_in": "r²SCAN", "starting_structure": "a guess, made by putting other elements into another crystal's structure, and relaxing or resizing it with learned potentials"}, "ground_state": {"method": "r²SCAN", "program": "our DFT code", "energy_above_hull_meV_per_atom": 83, "magnetic_order": "ferrimagnetic", "kind_of_order_is_decided_in_this_method": false}, "notes_on_the_results": {"notes": ["Within 1.5 eV of the Fermi level the density of states, per eV and atom and averaged over about 0.1 eV, is highest (1.81) at −0.85 eV. Within 1.5 eV of the Fermi level it is lowest (0.38) at +0.15 eV.", "The remaining notes are on the crystal's structure and ground state.", "The magnetic order is undecided, since the lowest states are too close to rank with confidence."]}, "run_times": {"this_property": ["Our DFT code, r²SCAN single point with density of states (22 atoms, 180 k-points, 1,089-point k-mesh for the density of states, spin-polarised): 5.5 min on 16 vCPUs (AMD EPYC)."]}}